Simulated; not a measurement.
{"formula": "KPuTiO6", "space_group": "P-31c", "property": "relaxed structure and formation energy", "method": {"name": "r²SCAN", "program": "dft", "known_error": "On compounds of Pa to Cm in our tests, with or without rVV10, it missed over 50 measured formation enthalpies by 0.07 to 0.08 eV per atom and 147 volumes by 2.2% on average."}, "notes": ["A learned potential took the relaxation's first steps, and DFT finished it. No distortion of lower symmetry was looked for, except any that an order of spins or orbitals brings, so the crystal may be unstable against one.", "The values with spin–orbit coupling rest on a further run, with no atom moved and the spins started along c. All the others leave it out. With Pa to Cm we haven't tested the coupling's effect on the formation energy against measurement, and it can differ much between functionals and between programs.", "The hull is built from a list of measured and predicted phases of these elements, in the same method. Most of those were relaxed by a learned potential and then loosely by DFT, which in a few left the potential's cell as it was.", "In our tests the cohesive energies of 22 transition metals missed by 0.4 eV per atom on average, and a compound carries its elements' errors in proportion.", "In our tests the cohesive energies of Th to Cm missed by up to 1 eV per atom.", "The density takes Pu's mass number as 244.", "Our list of phases has no other structure of this formula, so none was compared.", "A partly filled 5f shell has several states in r²SCAN, and a calculation can end in one that is up to 0.1 eV per atom above the lowest, with another gap and another ranking of the magnetic orders.", "The moments on plutonium are the spins alone, without the orbital moment, which opposes the spin and is usually as large or larger. The real moments on plutonium, and their order, may be quite different, or they may vanish.", "Plutonium has no stable isotope, so this crystal is radioactive.", "Its gap is called direct or indirect in the zone of the magnetic cell, which is twice as large as the crystal's primitive cell and folds its bands. r²SCAN puts the filled 5f levels of plutonium too high and the empty ones too low, so the real gap may be much wider than r²SCAN's, as it was by 1.5 to 2 eV in our tests of three dioxides.", "With spin–orbit coupling a gap in r²SCAN is usually too narrow, so it needn't be nearer the real one than the gap without.", "r²SCAN can choose the wrong magnetic order, or give one to a crystal that really has none."], "caution": "Some of these results are doubtful; see the notes after them.", "values": {"formation_energy_eV_per_atom": -2.619, "energy_above_hull_meV_per_atom": 105, "cohesive_energy_eV_per_atom": 5.49, "band_gap_eV": 1.91, "gap_is_direct": true, "least_direct_gap_eV": 1.91, "density_g_per_cm3": 4.92, "volume_Å3_per_atom": 16.02, "magnetic_order": "antiferromagnetic", "kind_of_order_is_decided_in_this_method": false, "net_moment_μB_per_formula_unit": 0.0, "formation_energy_with_spin_orbit_eV_per_atom": -2.691, "band_gap_with_spin_orbit_eV": 1.58, "dimensions_of_bonding": 3, "is_polar": false, "nearest_neighbours_Å": {"Ti–O": 1.97, "Pu–O": 1.99, "K–O": 2.75}, "neighbours": {"K": "6 O at 2.75 Å [KO₆ octahedron, angles 79 to 101°]", "Pu": "6 O at 1.99 Å [PuO₆ octahedron, angles 77 to 96°]", "Ti": "6 O at 1.97 Å [TiO₆ octahedron, angles 78 to 96°]", "O": "1 Ti at 1.97 Å, 1 Pu at 1.99 Å and 1 K at 2.75 Å"}, "shortest_distances_of_other_pairs_Å": {"Pu–Ti": 3.08}, "lowest_mixture_of_other_formulas": [{"formula": "K2Pu2O7", "space_group": "P-1", "share_of_atoms": 0.611, "formation_energy_eV_per_atom": -2.639, "structure_is_by_analogy": true}, {"formula": "TiO2", "space_group": "I4_1/amd", "share_of_atoms": 0.333, "formation_energy_eV_per_atom": -3.326, "structure_is_from": "the Materials Project"}, {"formula": "O2", "space_group": "C2/m", "share_of_atoms": 0.056, "formation_energy_eV_per_atom": -0.028, "structure_is_from": "the Materials Project"}], "energy_above_that_mixture_meV_per_atom": 105}, "structure": {"cell": {"a": 5.34, "c": 11.673}, "sites": [["K", "2b", 0, 0, 0], ["Pu", "2c", "1/3", "2/3", 0.25], ["Ti", "2d", "2/3", "1/3", 0.25], ["O", "12i", 0.0039, 0.3811, 0.6589]], "relaxed_in": "r²SCAN", "before_relaxation": {"source": "a calculated one from the Alexandria database", "space_group": "P-31c", "cell": {"a": 5.39, "c": 11.887}, "sites": [["K", "2b", 0, 0, 0], ["Pu", "2c", "1/3", "2/3", 0.25], ["Ti", "2d", "2/3", "1/3", 0.25], ["O", "12i", 0.0037, 0.3823, 0.6594]]}}, "notes_on_the_results": {"notes": ["The lowest orders that were compared lie within 1 meV per magnetic atom of each other, so in this method the crystal would order only below about 10 K, if at all, unless other pairs of spins couple more strongly.", "Through its 6 O, Pu shares edges with 3 Ti. Through its 6 O, Ti shares edges with 3 Pu. That count leaves out K.", "The formation energy is relative to bcc K, distorted δ-Pu (not its usual form, antiferromagnetic in r²SCAN, unlike the real metal), ω-Ti (lower in r²SCAN than its usual form) and O₂ molecules.", "The TiO₂ in the mixture lies 14 meV per atom below its usual form, which is in space group P4_2/mnm (COD 9001681).", "The magnetic order is undecided, since the lowest states are too close to rank with confidence.", "The gap depends on the order: in r²SCAN and on the same k-points, another state, with a net moment of 1.0 μB per formula unit, has a gap that is 0.10 eV narrower.", "Its band edges weren't searched for again with spin–orbit coupling, so its gap with that may be too wide."]}, "run_times": {"relaxation_and_ground_state": ["The learned potential PET-OMat, first guess at the structure, which DFT may not use (18 atoms): 8 s on 4 vCPUs (Intel Xeon).", "r²SCAN single point, 6 runs (18 atoms): from 8 s (48 k-points, light settings) to 39 s (48 k-points, spin-polarised, light settings) on 4 vCPUs (Intel Xeon), summing to 2.4 min.", "r²SCAN single point, 13 runs (spin-polarised): from 18 s (36 atoms, 25 k-points, light settings) to 89 s (36 atoms, 36 k-points, light settings) on 16 vCPUs, summing to 8.3 min.", "r²SCAN relaxation (18 atoms, 48 k-points, spin-polarised, 5 steps): 36 s on 16 vCPUs (Intel Xeon).", "r²SCAN single point with band energies, 3 runs (36 atoms, spin-polarised): from 24 s (12 k-points, bands at 11 k-points) to 2.8 min (96 k-points, bands at 53 k-points) on 16 vCPUs (Intel Xeon), summing to 4.5 min.", "r²SCAN+SOC single point with band energies (36 atoms, 12 k-points, bands at 11 k-points): 5.8 min on 16 vCPUs (Intel Xeon).", "Together these used 5.3 vCPU-hours."]}}